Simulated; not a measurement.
{"formula": "Pb3O4", "space_group": "P4_2/mbc", "property": "the band gap in the modified Becke–Johnson potential, a semilocal stand-in for a hybrid", "method": {"name": "the mBJ potential, starting from the crystal as relaxed in r²SCAN", "program": "VASP 6.6.1", "run_in": "mBJ", "in_general": "Tran and Blaha's potential (2009) is made for gaps. It is self-consistent on the ground state's structure and magnetic order, without spin–orbit coupling. In our tests against measured gaps, it erred by 0.2 eV without bias for 29 common s–p semiconductors, where r²SCAN was 0.55 too low. mBJ averaged 0.7 too low for wide-gap insulators, 0.4 for empty d shells and 1.3 for copper(I). Open d shells can be far off. VASP gives the potential and its levels, and our own scripts find the band edges.", "caveats": ["The authors of mBJ fitted its two parameters to the measured band gaps of 23 solids, and this crystal may have been among them."]}, "values": {"band_gap_in_mBJ_in_eV": 1.9, "excess_of_the_least_direct_gap_over_the_band_gap_in_mBJ_in_eV": 0.04}, "structure": {"cell": {"a": 8.902, "c": 6.631}, "sites": [["Pb", "4d", 0, 0.5, 0.25], ["Pb", "8h", 0.1453, 0.1641, 0], ["O", "8g", 0.3289, 0.8289, 0.25], ["O", "8h", 0.0945, 0.6342, 0]], "relaxed_in": "r²SCAN", "starting_structure": "a measured one from the Crystallography Open Database"}, "notes_on_the_results": {"notes": ["Band gap in mBJ, by VASP, on the structure that r²SCAN gave: 1.90 eV, indirect, from M to Γ. The least direct gap is 1.94 eV, at Γ.", "The potential's strength c, which follows from the cell's mean of |∇ρ|/ρ, is 1.36. Becke and Johnson's own potential has c = 1.", "Band gap in r²SCAN itself, by our DFT code in the ground state: 1.52 eV, indirect, from M to Γ."]}, "run_times": {"this_calculation": ["VASP, mBJ ground state and band-edge search (28 atoms, 16 k-points): 18 min on 16 vCPUs (AMD EPYC)."]}}